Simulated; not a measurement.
{"series": "on α-cristobalite SiO₂(101) with 4.9 single silanols per nm²: first M(C₅H₅)(NMe₂)₃ binds at O–H and loses NMe₂ as HNMe₂; and in this step an H atom takes the grafted group's NMe₂, as HNMe₂", "what_changes": "the central atom M", "about": "These values are gathered from the members' own records, and the series may have further members that aren't given here. A pair of members is compared in the methods that have both. The methods disagree on it if two put it in opposite orders, each by more than any stated margin, and it's otherwise too close to tell if one is within that margin. Signs are counted likewise. A percentage is null where the mean size is within the margin. Agreement between methods doesn't show that they're right.", "quantities": [{"quantity": "the barrier from the lowest earlier minimum on the surface to the saddle, in eV", "methods_and_checks": ["Plane-wave PAW DFT on slabs in the DFT code, with no zero-point terms. A learned potential proposed the structures, r²SCAN+rVV10 converged them, and any other method is a single point on those. This sort of step hasn't been checked against measurements. Where 17 of our saddles' energies from the gas were set against experiments, mostly for small molecules on silicon and metals, r²SCAN+rVV10 was off by 0.38 eV on average (70% of their mean size), and too low in 16. On the same structures the error was 0.30 eV (55%) in rev-vdW-DF2, 0.28 eV (51%) in RPBE. RPBE has no dispersion term, so can put a state that dispersion binds, as it does a large adsorbed molecule, far too high. The methods' agreement is therefore also counted without it."], "members": [{"member": "Hf", "note": "Its own record lists a doubt.", "r²SCAN+rVV10": 0.26, "HSE06-D3(BJ)": 0.19, "rev-vdW-DF2": 0.22, "RPBE": 0.16, "ωB97M-V": 0.24}, {"member": "Zr", "note": "Its own record lists a doubt.", "r²SCAN+rVV10": 0.15, "HSE06-D3(BJ)": 0.09, "rev-vdW-DF2": 0.12, "RPBE": 0.05, "ωB97M-V": 0.13}], "agreement": {"margin": 0.03, "all methods but RPBE": {"on_each_member's_sign": {"agree": 2, "disagree": 0}, "on_each_pair's_order": {"agree": 1, "disagree": 0}}, "all methods": {"on_each_member's_sign": {"agree": 2, "disagree": 0}, "on_each_pair's_order": {"agree": 1, "disagree": 0}}, "HSE06-D3(BJ) against r²SCAN+rVV10": {"on_each_member's_sign": {"agree": 2, "disagree": 0}, "on_each_pair's_order": {"agree": 1, "disagree": 0}, "mean_difference": -0.065, "mean_absolute_difference_as_percent_of_the_mean_size": 31.7, "mean_absolute_difference_in_changes_between_members_as_percent_of_their_mean_size": 9.1}, "rev-vdW-DF2 against r²SCAN+rVV10": {"on_each_member's_sign": {"agree": 2, "disagree": 0}, "on_each_pair's_order": {"agree": 1, "disagree": 0}, "mean_difference": -0.035, "mean_absolute_difference_as_percent_of_the_mean_size": 17.1, "mean_absolute_difference_in_changes_between_members_as_percent_of_their_mean_size": 9.1}, "ωB97M-V against r²SCAN+rVV10": {"on_each_member's_sign": {"agree": 2, "disagree": 0}, "on_each_pair's_order": {"agree": 1, "disagree": 0}, "mean_difference": -0.02, "mean_absolute_difference_as_percent_of_the_mean_size": 9.8, "mean_absolute_difference_in_changes_between_members_as_percent_of_their_mean_size": 0.0}, "RPBE against r²SCAN+rVV10": {"on_each_member's_sign": {"agree": 2, "disagree": 0}, "on_each_pair's_order": {"agree": 1, "disagree": 0}, "mean_difference": -0.1, "mean_absolute_difference_as_percent_of_the_mean_size": 48.8, "mean_absolute_difference_in_changes_between_members_as_percent_of_their_mean_size": 0.0}}}, {"quantity": "the saddle's energy from the gas, in eV", "methods_and_checks": ["Plane-wave PAW DFT on slabs in the DFT code, with no zero-point terms. A learned potential proposed the structures, r²SCAN+rVV10 converged them, and any other method is a single point on those. This sort of step hasn't been checked against measurements. Where 17 of our saddles' energies from the gas were set against experiments, mostly for small molecules on silicon and metals, r²SCAN+rVV10 was off by 0.38 eV on average (70% of their mean size), and too low in 16. On the same structures the error was 0.30 eV (55%) in rev-vdW-DF2, 0.28 eV (51%) in RPBE. RPBE has no dispersion term, so can put a state that dispersion binds, as it does a large adsorbed molecule, far too high. The methods' agreement is therefore also counted without it."], "members": [{"member": "Hf", "note": "Its own record lists a doubt.", "r²SCAN+rVV10": -0.34, "HSE06-D3(BJ)": -0.25, "rev-vdW-DF2": -0.43, "RPBE": -0.14, "ωB97M-V": -0.14}, {"member": "Zr", "note": "Its own record lists a doubt.", "r²SCAN+rVV10": -0.45, "HSE06-D3(BJ)": -0.34, "rev-vdW-DF2": -0.53, "RPBE": -0.25, "ωB97M-V": -0.26}], "agreement": {"margin": 0.03, "all methods but RPBE": {"on_each_member's_sign": {"agree": 2, "disagree": 0}, "on_each_pair's_order": {"agree": 1, "disagree": 0}}, "all methods": {"on_each_member's_sign": {"agree": 2, "disagree": 0}, "on_each_pair's_order": {"agree": 1, "disagree": 0}}, "HSE06-D3(BJ) against r²SCAN+rVV10": {"on_each_member's_sign": {"agree": 2, "disagree": 0}, "on_each_pair's_order": {"agree": 1, "disagree": 0}, "mean_difference": 0.1, "mean_absolute_difference_as_percent_of_the_mean_size": 25.3, "mean_absolute_difference_in_changes_between_members_as_percent_of_their_mean_size": 18.2}, "rev-vdW-DF2 against r²SCAN+rVV10": {"on_each_member's_sign": {"agree": 2, "disagree": 0}, "on_each_pair's_order": {"agree": 1, "disagree": 0}, "mean_difference": -0.085, "mean_absolute_difference_as_percent_of_the_mean_size": 21.5, "mean_absolute_difference_in_changes_between_members_as_percent_of_their_mean_size": 9.1}, "ωB97M-V against r²SCAN+rVV10": {"on_each_member's_sign": {"agree": 2, "disagree": 0}, "on_each_pair's_order": {"agree": 1, "disagree": 0}, "mean_difference": 0.195, "mean_absolute_difference_as_percent_of_the_mean_size": 49.4, "mean_absolute_difference_in_changes_between_members_as_percent_of_their_mean_size": 9.1}, "RPBE against r²SCAN+rVV10": {"on_each_member's_sign": {"agree": 2, "disagree": 0}, "on_each_pair's_order": {"agree": 1, "disagree": 0}, "mean_difference": 0.2, "mean_absolute_difference_as_percent_of_the_mean_size": 50.6, "mean_absolute_difference_in_changes_between_members_as_percent_of_their_mean_size": 0.0}}}, {"quantity": "the adsorption energy, in eV", "methods_and_checks": ["Plane-wave PAW DFT on slabs in the DFT code, with no zero-point terms. A learned potential proposed the structures, r²SCAN+rVV10 converged them, and any other method is a single point on those. This sort of step hasn't been checked against measurements. Where 17 of our saddles' energies from the gas were set against experiments, mostly for small molecules on silicon and metals, r²SCAN+rVV10 was off by 0.38 eV on average (70% of their mean size), and too low in 16. On the same structures the error was 0.30 eV (55%) in rev-vdW-DF2, 0.28 eV (51%) in RPBE. RPBE has no dispersion term, so can put a state that dispersion binds, as it does a large adsorbed molecule, far too high. The methods' agreement is therefore also counted without it."], "members": [{"member": "Hf", "note": "Its own record lists a doubt. In its adsorbed state the surface is already a radical, so the gas has begun to react.", "r²SCAN+rVV10": -0.6, "HSE06-D3(BJ)": -0.43, "rev-vdW-DF2": -0.66, "RPBE": -0.3, "ωB97M-V": -0.38}, {"member": "Zr", "note": "Its own record lists a doubt. In its adsorbed state the surface is already a radical, so the gas has begun to react.", "r²SCAN+rVV10": -0.6, "HSE06-D3(BJ)": -0.44, "rev-vdW-DF2": -0.65, "RPBE": -0.31, "ωB97M-V": -0.39}], "agreement": {"margin": 0.03, "all methods but RPBE": {"on_each_member's_sign": {"agree": 2, "disagree": 0}, "on_each_pair's_order": {"agree": 0, "disagree": 0, "too_close_to_tell": 1}}, "all methods": {"on_each_member's_sign": {"agree": 2, "disagree": 0}, "on_each_pair's_order": {"agree": 0, "disagree": 0, "too_close_to_tell": 1}}, "HSE06-D3(BJ) against r²SCAN+rVV10": {"on_each_member's_sign": {"agree": 2, "disagree": 0}, "on_each_pair's_order": {"agree": 0, "disagree": 0, "too_close_to_tell": 1}, "mean_difference": 0.165, "mean_absolute_difference_as_percent_of_the_mean_size": 27.5, "mean_absolute_difference_in_changes_between_members_as_percent_of_their_mean_size": null}, "rev-vdW-DF2 against r²SCAN+rVV10": {"on_each_member's_sign": {"agree": 2, "disagree": 0}, "on_each_pair's_order": {"agree": 0, "disagree": 0, "too_close_to_tell": 1}, "mean_difference": -0.055, "mean_absolute_difference_as_percent_of_the_mean_size": 9.2, "mean_absolute_difference_in_changes_between_members_as_percent_of_their_mean_size": null}, "ωB97M-V against r²SCAN+rVV10": {"on_each_member's_sign": {"agree": 2, "disagree": 0}, "on_each_pair's_order": {"agree": 0, "disagree": 0, "too_close_to_tell": 1}, "mean_difference": 0.215, "mean_absolute_difference_as_percent_of_the_mean_size": 35.8, "mean_absolute_difference_in_changes_between_members_as_percent_of_their_mean_size": null}, "RPBE against r²SCAN+rVV10": {"on_each_member's_sign": {"agree": 2, "disagree": 0}, "on_each_pair's_order": {"agree": 0, "disagree": 0, "too_close_to_tell": 1}, "mean_difference": 0.295, "mean_absolute_difference_as_percent_of_the_mean_size": 49.2, "mean_absolute_difference_in_changes_between_members_as_percent_of_their_mean_size": null}}}, {"quantity": "the reaction energy, in eV", "methods_and_checks": ["Plane-wave PAW DFT on slabs in the DFT code, with no zero-point terms. A learned potential proposed the structures, r²SCAN+rVV10 converged them, and any other method is a single point on those. This sort of step hasn't been checked against measurements. Where 17 of our saddles' energies from the gas were set against experiments, mostly for small molecules on silicon and metals, r²SCAN+rVV10 was off by 0.38 eV on average (70% of their mean size), and too low in 16. On the same structures the error was 0.30 eV (55%) in rev-vdW-DF2, 0.28 eV (51%) in RPBE. RPBE has no dispersion term, so can put a state that dispersion binds, as it does a large adsorbed molecule, far too high. The methods' agreement is therefore also counted without it."], "members": [{"member": "Hf", "note": "Its own record lists a doubt.", "r²SCAN+rVV10": -0.23, "HSE06-D3(BJ)": -0.26, "rev-vdW-DF2": -0.31, "RPBE": -0.74, "ωB97M-V": -0.27}, {"member": "Zr", "note": "Its own record lists a doubt.", "r²SCAN+rVV10": -0.61, "HSE06-D3(BJ)": -0.67, "rev-vdW-DF2": -0.64, "RPBE": -1.09, "ωB97M-V": -0.72}], "agreement": {"margin": 0.03, "all methods but RPBE": {"on_each_member's_sign": {"agree": 2, "disagree": 0}, "on_each_pair's_order": {"agree": 1, "disagree": 0}}, "all methods": {"on_each_member's_sign": {"agree": 2, "disagree": 0}, "on_each_pair's_order": {"agree": 1, "disagree": 0}}, "HSE06-D3(BJ) against r²SCAN+rVV10": {"on_each_member's_sign": {"agree": 2, "disagree": 0}, "on_each_pair's_order": {"agree": 1, "disagree": 0}, "mean_difference": -0.045, "mean_absolute_difference_as_percent_of_the_mean_size": 10.7, "mean_absolute_difference_in_changes_between_members_as_percent_of_their_mean_size": 7.9}, "rev-vdW-DF2 against r²SCAN+rVV10": {"on_each_member's_sign": {"agree": 2, "disagree": 0}, "on_each_pair's_order": {"agree": 1, "disagree": 0}, "mean_difference": -0.055, "mean_absolute_difference_as_percent_of_the_mean_size": 13.1, "mean_absolute_difference_in_changes_between_members_as_percent_of_their_mean_size": 13.2}, "ωB97M-V against r²SCAN+rVV10": {"on_each_member's_sign": {"agree": 2, "disagree": 0}, "on_each_pair's_order": {"agree": 1, "disagree": 0}, "mean_difference": -0.075, "mean_absolute_difference_as_percent_of_the_mean_size": 17.9, "mean_absolute_difference_in_changes_between_members_as_percent_of_their_mean_size": 18.4}, "RPBE against r²SCAN+rVV10": {"on_each_member's_sign": {"agree": 2, "disagree": 0}, "on_each_pair's_order": {"agree": 1, "disagree": 0}, "mean_difference": -0.495, "mean_absolute_difference_as_percent_of_the_mean_size": 117.9, "mean_absolute_difference_in_changes_between_members_as_percent_of_their_mean_size": 7.9}}}]}